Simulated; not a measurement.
{"formula": "La2IrGa", "space_group": "P2_1/m", "property": "relaxed structure and formation energy", "method": {"name": "r²SCAN", "program": "our DFT code", "known_error": "On alloys and other crystals with few anions or none in our tests, it missed measured formation enthalpies by 0.05 eV per atom and volumes by 1.5% on average. Its competing phases and elements may have used any of our builds. Put on one zero, their energies agreed within 0.13 meV per atom in nine of ten, but about one magnetic run in fifty ended in another state."}, "notes": ["A learned potential took the relaxation's first steps, and DFT finished it. No distortion of lower symmetry was looked for, except any that an order of spins or orbitals brings, so the crystal may be unstable against one.", "The values with spin–orbit coupling rest on a further run, with no atom moved. All the others leave it out. In our tests on six compounds, our DFT code and VASP differed by 0.01 eV per atom on average in the coupling's effect on the formation energy.", "The hull is built from a list of measured and predicted phases of these elements, in the same method. Most of those were relaxed by a learned potential and then loosely by DFT, which in a few left the potential's cell as it was.", "In our tests the cohesive energies of 22 transition metals missed by 0.4 eV per atom on average, and a compound carries its elements' errors in proportion.", "The states at the Fermi level are averaged over about 0.1 eV.", "A label such as La1 counts that element's sites, in the structure's order.", "The formation energy is relative to double hcp La, fcc Ir and α-Ga.", "Our list of phases has no other structure of this formula, so none was compared."], "structure": {"cell": {"a": 6.294, "b": 4.014, "c": 8.894, "beta": 110.5}, "sites": [["La", "2e", 0.1879, 0.25, 0.4063], ["La", "2e", 0.7264, 0.25, 0.9518], ["Ir", "2e", 0.1137, 0.25, 0.7913], ["Ga", "2e", 0.6548, 0.25, 0.2867]], "relaxed_in": "r²SCAN", "before_relaxation": {"source": "a calculated one from the Alexandria database", "space_group": "P2_1/m", "cell": {"a": 6.292, "b": 4.046, "c": 8.861, "beta": 110.24}, "sites": [["La", "2e", 0.1889, 0.25, 0.4068], ["La", "2e", 0.7266, 0.25, 0.9502], ["Ir", "2e", 0.112, 0.25, 0.7912], ["Ga", "2e", 0.6521, 0.25, 0.2863]]}}, "values": {"formation_energy_eV_per_atom": -0.741, "energy_above_hull_meV_per_atom": 38, "cohesive_energy_eV_per_atom": 5.2, "band_gap_eV": 0.0, "states_at_fermi_level_per_eV_per_atom": 0.8, "unenhanced_sommerfeld_coefficient_mJ_per_K2_per_mol_of_atoms": 1.89, "density_g_per_cm3": 8.52, "volume_Å3_per_atom": 26.31, "magnetic_order": "none", "formation_energy_with_spin_orbit_eV_per_atom": -0.73, "band_gap_with_spin_orbit_eV": 0.0, "states_at_fermi_level_with_spin_orbit_per_eV_per_atom": 0.8, "dimensions_of_bonding": 3, "is_polar": false, "nearest_neighbours_Å": {"Ir–Ga": 2.71, "La–Ir": 2.9}, "neighbours": {"La1": "3 Ir (2 at 2.90 and 1 at 3.61 Å), 4 Ga (1 at 3.15, 2 at 3.25 and 1 at 3.46 Å) and 7 La at 3.89 to 4.07 Å", "La2": "4 Ir (2 at 2.94, 1 at 3.23 and 1 at 3.61 Å), 3 Ga (1 at 3.17 and 2 at 3.27 Å) and 9 La at 3.82 to 4.07 Å", "Ir": "2 Ga at 2.71 Å and 7 La at 2.90 to 3.61 Å", "Ga": "2 Ir at 2.71 Å (96° apart) and 7 La at 3.15 to 3.46 Å"}, "lowest_mixture_of_other_formulas": [{"formula": "La5Ir3Ga2", "space_group": "I2_13", "share_of_atoms": 0.625, "formation_energy_eV_per_atom": -0.796, "structure_is_by_analogy": true}, {"formula": "LaGa2", "space_group": "P6/mmm", "share_of_atoms": 0.188, "formation_energy_eV_per_atom": -0.819, "structure_is_from": "the Materials Project"}, {"formula": "La2Ir", "space_group": "Pnma", "share_of_atoms": 0.188, "formation_energy_eV_per_atom": -0.685, "structure_is_from": "Alexandria"}], "energy_above_that_mixture_meV_per_atom": 38}, "notes_on_the_results": {"notes": ["The relaxed crystal is itself among the listed phases, one from Alexandria.", "No lower state came from starting with parallel or opposed spins."]}, "run_times": {"relaxation_and_ground_state": ["The learned potential PET-MAD, first guess at the structure, which DFT may not use (8 atoms): 18 s on 4 vCPUs (AMD EPYC).", "Our DFT code, r²SCAN single point, 15 runs (8 atoms): from 13 s (168 k-points, light settings) to 44 s (168 k-points, spin-polarised, light settings) on 4 vCPUs (AMD EPYC), summing to 7.1 min.", "Our DFT code, r²SCAN single point, 3 runs: from 12 s (8 atoms, 420 k-points) to 26 s (16 atoms, 84 k-points, spin-polarised, light settings) on 16 vCPUs (AMD EPYC), summing to 59 s.", "Our DFT code, r²SCAN relaxation, 2 runs (8 atoms): 16 s (200 k-points, 7 steps) and 23 s (420 k-points, 5 steps) on 16 vCPUs (AMD EPYC).", "Our DFT code, r²SCAN single point with band energies (8 atoms, 240 k-points, bands at 276 k-points): 14 s on 16 vCPUs (AMD EPYC).", "Our DFT code, r²SCAN single point with density of states (8 atoms, 96 k-points, 768-point k-mesh for the density of states): 10 s on 16 vCPUs (AMD EPYC).", "Our DFT code, r²SCAN+SOC single point with density of states (8 atoms, 96 k-points, 768-point k-mesh for the density of states): 47 s on 16 vCPUs (AMD EPYC).", "Together these used 75 vCPU-minutes."]}}